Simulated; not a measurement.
{"step": "CH2OH* → CH2* + OH*", "face": "C49-TiSi₂(021)", "about": "Part of a network of reactions for the thermal atomic layer deposition of TiSi2 on itself. The slab was cut from the crystal at rev-vdW-DF2's lattice (a = 3.537, b = 13.585, c = 3.572 Å), and is 8.6 Å thick, with its lowest 56% of atoms held and Si outermost. In rev-vdW-DF2 it had the lowest surface energy, by only 0.1%, of 34 endings of 9 low-index faces that aren't polar, each in its smallest cell, at chemical potentials midway between those of the film's equilibria with its two neighbouring solids. In rev-vdW-DF2's tests of this slab with Cl, CO and an adatom, a finer k-mesh than the energies' moved an energy of adsorption by up to 0.010 eV (0.7%), a wider cell (where the site was the same) by 0.01 eV (0.8%), and more held layers by 0.04 eV (3.3%), where the percentages are of those energies' mean size. By rev-vdW-DF2's static energies this ending would take up more Si even at the film's Si-poor limit, so a lone fragment here binds to a face that would probably be partly covered. The solid TiSi2 of a cycle's reactions is the usual form, against which this one's static energy is -0.015 eV an atom in rev-vdW-DF2. The film is taken to be this form of the crystal, though it may grow in another, or be amorphous.", "method": "Plane-wave PAW DFT in our DFT code. rev-vdW-DF2 made the structures and vibrations, from starts that learned potentials proposed, and r²SCAN+rVV10, optB88-vdW and RPBE are single points on those structures. optB88-vdW is close kin to rev-vdW-DF2, so their agreement shows little, and RPBE has no dispersion, so it binds large fragments too weakly. A star marks what is adsorbed. Each fragment is alone in its cell on a clean face, where a film that grows is crowded and rough. Energies are electronic, with no zero-point energy unless they say so. The slab is Ti30Si60, with its lowest 50 atoms held, in a cell of 1.36 nm² by 25 Å, with a dipole correction. Its k-mesh is 2×2 shifted for structures and 3×3 for energies, which are extrapolated from a Gaussian smearing of 0.2 eV. Each energy had a search for lower electronic states. rev-vdW-DF2's also tested for a magnet, and the other methods have spin only where it found one. Wavenumbers are with the slab held still, so by the reduced mass the stretch of a bond to one of its atoms is too low, by up to about half where that atom is much the lighter. Reactants and products are each at their lowest found, and apart, from runs that aren't among those timed here. Atoms count as bonded within 1.22 times the sum of their covalent radii plus 0.1 Å, and hollows of different stacking aren't told apart.", "search": "The learned potential PET-MAD began 18 scans and 40 guesses with the bonds half made, and refined the lowest, which it also tried at 24 other places. Another learned potential climbed from 32 copies of the lowest tops. DFT tried 4 of the lowest paths, and a lower one may exist. Moves between sites and conformers are taken to be faster than the step. One calculator jumped between all these structures, which is the likely cause of any warning on its trajectory's energy.", "known_errors": ["Against 15 barriers of small molecules on Ru, Rh, Ir and NiAl, derived from measurements (three are those of functionals that match molecular beams, one of them RPBE), the mean absolute error was 0.41 eV (46% of the mean size) in rev-vdW-DF2, 0.50 (55%) in r²SCAN+rVV10, 0.35 (39%) in optB88-vdW and 0.16 (18%) in RPBE. On average rev-vdW-DF2 put the 7 from the gas 0.56 eV (77%) too low, the 5 splittings on the surface 0.29 eV (31%) too low and the 3 recombinations 0.28 eV (22%) too high. In rev-vdW-DF2, 29 differences between them of over 0.2 eV (0.87 on average) were 58% off, and 86% had the right sign. So rev-vdW-DF2 missed our pass mark (0.2 eV and 25%, with differences under 50% off and 85% right in sign). RPBE met it. Trends between faces are barely tested. No measured case had a halogen, a precursor or a large ligand, or was on Mo or a silicide.", "A random 162 steps were searched again on PET-MAD alone, about three times as hard and from another seed. In rev-vdW-DF2 its top was over 0.1 eV lower (about 14% of a typical barrier) in 24, and that much higher in 11. Only 10 of the lower ones were converged saddles that lead to the products, and those were at most 0.5 eV lower.", "As a test of the program alone, VASP made r²SCAN+rVV10 single points on the same structures for 1099 steps of smaller fragments without spin. Its barriers differed from our DFT code's by a mean 0.004 eV (0.6% of their mean size), and by at most 0.03."], "outcome": "The top is a saddle that was converged on DFT's forces, with a negative curvature along its mode. DFT relaxations from its two sides gave the structures before and after it. Those could stop at 0.05 eV/Å, so either may be a shelf and no true minimum.", "top_above_the_reactants_eV": {"rev-vdW-DF2": 0.95, "r²SCAN+rVV10": 0.94, "optB88-vdW": 0.84, "RPBE": 1.01, "range": "0.17 eV, 18% of their mean size (0.11 eV without RPBE)"}, "reaction_energy_eV": {"rev-vdW-DF2": -1.22, "r²SCAN+rVV10": -1.33, "optB88-vdW": -1.25, "RPBE": -1.15, "range": "0.18 eV, 15% of their mean size (0.11 eV without RPBE)", "signs": "agree"}, "rates": {"about": "By transition-state theory, at kT/h over the highest in free energy of the top and the two sides, with no tunnelling, diffusion or count of equivalent paths. Where two fragments meet, a constant is per site, and is to be multiplied by both coverages. The adsorbate's atoms vibrate harmonically on a rigid slab, with imaginary modes and those under 50 cm⁻¹ raised to that, which understates the entropy of what is loosely bound.", "°C": [200, 300, 400], "forward": {"rev-vdW-DF2_zero_point_change_to_the_top_eV": -0.11, "rev-vdW-DF2_prefactor_over_the_top_at_300_°C_per_s": "7.0e+12", "log10_rate_constant_per_s": {"rev-vdW-DF2": [3.8, 5.5, 6.7], "r²SCAN+rVV10": [3.9, 5.5, 6.7], "optB88-vdW": [5.0, 6.4, 7.4], "RPBE": [3.2, 5.0, 6.2], "range": [1.8, 1.4, 1.2], "range_without_RPBE": [1.2, 0.9, 0.7]}}, "backward": {"rev-vdW-DF2_zero_point_change_to_the_top_eV": -0.01, "rev-vdW-DF2_prefactor_over_the_top_at_300_°C_per_s": "7.4e+12", "log10_rate_constant_per_s": {"rev-vdW-DF2": [-10.1, -6.1, -3.2], "r²SCAN+rVV10": [-11.3, -7.1, -4.1], "optB88-vdW": [-9.4, -5.5, -2.7], "RPBE": [-10.1, -6.0, -3.2], "range": [1.9, 1.6, 1.4], "range_without_RPBE": [1.9, 1.6, 1.4]}}}, "in_rev-vdW-DF2": {"apart": {"CH2OH*": "C to 1 Si; O to 1 Ti", "CH2*": "C to 1 Si and 1 Ti", "OH*": "O to 1 Si and 1 Ti"}, "along_the_path": {"before": {"eV_against_the_top_on_the_structures_mesh": -0.66, "parting_C1–O4_Å": 1.49, "bonded": "C to 1 Si; O to 2 Ti"}, "top": {"eV_against_the_top_on_the_structures_mesh": 0.0, "parting_C1–O4_Å": 2.06, "bonded": "C to 1 Si; O to 2 Ti"}, "after": {"eV_against_the_top_on_the_structures_mesh": -1.45, "parting_C1–O4_Å": 3.33, "bonded": "C to 2 Si; O to 1 Si and 2 Ti"}}, "at_the_top": {"bonds_to_the_slab_Å": {"C1–Si(s)": [1.84], "O4–Ti(s)": [2.2, 2.2]}, "own_bonds_Å": {"C1–H2": 1.09, "C1–H3": 1.09, "O4–H5": 0.98}, "bader_charge_e": -1.11, "bader_charges_e": {"C1": -0.67, "H2": 0.06, "H3": 0.06, "O4": -1.12, "H5": 0.56}, "work_function_eV": {"clean": 4.95, "with_it": 4.58}, "d_band_centre_of_the_bonded_atoms_when_clean_eV": 1.01, "moment_of_the_cell_μB": 0.39, "largest_move_of_a_slab_atom_Å": 1.16, "wavenumbers_cm-1": "358i 150 216 234 324 585 595 615 707 722 860 1328 3011 3116 3551", "structure_Å": "C1 0.00 0.00 1.72; H2 0.55 -0.78 2.25; H3 -0.85 0.44 2.25; O4 -1.07 -1.24 0.46; H5 -1.56 -1.80 1.10; Si(s) 0.70 0.81 0.23; Ti(s) 0.11 -2.42 -0.97; Ti(s) -2.41 -0.24 -0.97"}}, "notes_on_the_results": {"doubts": ["The top moves an atom of the slab by 1.16 Å, so it doesn't simply lie on the face as that was cut."]}, "run_times": ["a search for a fragment's poses with the learned potential PET-MAD (95 atoms): 357 s on 16 vCPUs (Intel Xeon).", "a search for a step's saddles with the learned potential PET-MAD (95 atoms): 1,132 s on 16 vCPUs (AMD EPYC).", "rev-vdW-DF2 search for a saddle and its ends in our DFT code, with the learned potential PET-MAD choosing the steps, 2 runs (95 atoms): 1,892 to 1,907 s each on 16 vCPUs (Intel Xeon).", "rev-vdW-DF2 relaxation of a slab in our DFT code (90 atoms): 52 s on 16 vCPUs (Intel Xeon).", "rev-vdW-DF2 single point on a slab in our DFT code, with a search for lower electronic states, 3 runs (90 to 95 atoms): 31 to 550 s each on 16 vCPUs (AMD EPYC, Intel Xeon).", "r²SCAN+rVV10 single point on a slab in our DFT code, with a search for lower electronic states, 2 runs (90 to 95 atoms): 119 to 442 s each on 16 vCPUs (AMD EPYC, Intel Xeon).", "optB88-vdW single point on a slab in our DFT code, with a search for lower electronic states, 2 runs (90 to 95 atoms): 33 to 665 s each on 16 vCPUs (AMD EPYC, Intel Xeon).", "RPBE single point on a slab in our DFT code, with a search for lower electronic states, 2 runs (90 to 95 atoms): 44 to 257 s each on 16 vCPUs (AMD EPYC).", "searches for saddles and their ends with a learned potential, and not DFT (95 atoms): 23 s on one shared H100.", "rev-vdW-DF2 force constants of an adsorbate by finite differences in our DFT code (95 atoms): 706 s on 16 vCPUs (AMD EPYC)."]}